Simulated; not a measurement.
{"formula": "Gd5Ru2O12", "space_group": "C2/m", "property": "vacancy", "of": {"defect": "Ru vacancy", "charge": 0}, "method": {"name": "r²SCAN supercell, relaxed in a fixed cell", "program": "dft", "known_error": "In 25 pure metals the vacancy's energy was 0.3 eV from the measured one on average and up to 1.1 eV off, and five vacancies other than O's in compounds with a gap were 0.2 to 1.1 eV too low; no alloy or metallic compound was checked, and of magnetic compounds only two oxides, whose O vacancies were 0.3 and 0.9 eV too high."}, "notes": ["It is in an antiferromagnetic supercell of 114 atoms that repeats every 11.4 Å.", "In the compound the chemical potential of Ru is at most its element's, and wherever it is lower, the vacancy costs less by as much.", "Only the neutral defect was calculated, though in a crystal with a gap a charged one may cost less.", "The remaining notes are on the crystal's structure and ground state.", "r²SCAN can choose the wrong magnetic order, or give one to a crystal that really has none."], "caution": "Some of these results are doubtful; see the notes after them.", "structure": {"cell": {"a": 12.471, "b": 5.846, "c": 7.429, "beta": 107.47}, "sites": [["Gd", "2a", 0, 0, 0], ["Gd", "4i", 0.304, 0, 0.1412], ["Gd", "4i", 0.3097, 0, 0.6697], ["Ru", "4h", 0, 0.2356, 0.5], ["O", "4i", 0.0003, 0, 0.69], ["O", "4i", 0.4996, 0, 0.3228], ["O", "8j", 0.1539, 0.2507, 0.0756], ["O", "8j", 0.162, 0.2564, 0.5811]], "relaxed_in": "r²SCAN", "starting_structure": "a calculated one from the Open Quantum Materials Database"}, "values": {"formation_energy_with_its_atom_put_in_its_element_eV": 5.87, "the_same_with_no_atom_moved_eV": 9.1, "element_as": "hcp Ru (space group P6_3/mmc)", "change_of_net_moment_muB": 2.2}, "ground_state": {"method": "r²SCAN", "program": "dft", "energy_above_hull_meV_per_atom": 0, "magnetic_order": "antiferromagnetic"}, "notes_on_the_results": {"notes": ["Relaxing moves the nearest atoms: 6 O by 0.11 to 0.37 Å outwards. The distances that shorten by 0.4 Å or more, to under 3.6 Å, are 2 Gd–O from 3.78 to 3.32 Å.", "The crystal's gap in r²SCAN is 1.20 eV, and the vacancy leaves 3.0 empty states in it, about 0.8 eV above the valence band, and 3.0 empty states about 0.2 eV above the valence band. Further empty levels lie down to about 0.3 eV under the conduction band.", "Many real oxides, nitrides and halides trap a hole on one or two anions beside a cation's vacancy, and a functional without exact exchange tends to spread it. So such a vacancy's empty levels may lie much deeper in the gap, and nothing here shows that it is a shallow acceptor.", "A learned potential (PET-OMat) gave DFT its first guess. It also pushed the atoms around this vacancy to look for other minima, and the lowest that it reached in that way led DFT to a higher form. From the undistorted crystal, DFT reached the same energy. Six further starting structures for DFT had a new bond or two between the vacancy's anions. Those gave no clearly lower form. Also relaxed: the same site from a pushed guess, 0.18 eV higher (its largest move is Ru's 1.47 Å and its shortest new contact is O–Ru at 2.31 Å); the same site from a starting structure with bonded anions, 0.36 eV higher (its largest move is O's 1.22 Å and its shortest new contact is O–O at 1.35 Å); the same site from a starting structure with bonded anions, 1.00 eV higher (its largest move is O's 0.78 Å and its shortest new contact is O–O at 1.46 Å); the same site from a starting structure with bonded anions, 2.03 eV higher; the same site from a starting structure with bonded anions, 2.87 eV higher.", "The remaining notes are on the crystal's structure and ground state.", "Without a U, the gap in r²SCAN of a compound with moments on an open d shell can be several times too narrow.", "The ground state leaves out spin–orbit coupling, which is strong on Ru, and can change or remove the moments, and with them the order and any gap."]}, "run_times": {"this_property": ["The learned potential PET-OMat, relaxations of a supercell with a vacancy (113 atoms, 1 defect position): 92 s on 16 vCPUs (AMD EPYC).", "r²SCAN relaxation in a fixed cell, 10 runs (4 k-points, spin-polarised): from 2.3 min (114 atoms, 6 steps) to 10 min (113 atoms, 22 steps) on 16 vCPUs (AMD EPYC), summing to 63 min.", "r²SCAN single point, 7 runs (spin-polarised): from 16 s (38 atoms, 12 k-points) to 3.6 min (113 atoms, 12 k-points) on 16 vCPUs (AMD EPYC), summing to 11 min.", "Together these used 20 vCPU-hours.", "Its runs, timed or not, include those on the perfect crystal, but not any shared ones behind its element's energy."]}}